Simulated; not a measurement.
{"material": "Hf₂Pd on ZnO(000-1)", "family": "contacts to zinc oxide and gallium oxide", "design": {"semiconductor": "ZnO", "face": "(000-1)", "contact": "Hf2Pd"}, "name": "Hf₂Pd on ZnO(000-1)", "semiconductor": "ZnO", "semiconductor_face": "(000-1)", "contact": "Hf2Pd", "contact_structure": "relaxed from COD 1522586", "contact_space_group": "I4/mmm", "spin": "none, so any magnetic order is left out", "terminating_element": null, "segregated_element": null, "method": "Periodic cells of alternating semiconductor and contact, each with two interfaces and its own orientation of the contact, which takes the strain. The learned potential PET-MAD chose each cell's endings and arrangement. Our DFT code then relaxed all but the semiconductor's middle in r²SCAN (PAW, 480 eV). A barrier joins r²SCAN's Fermi level to the bulk's HSE06 band edges through the electrostatic potential in that middle, with spin–orbit coupling in the valence edge. It is the named face's, and the interface energy is the mean of that face's and the opposite one's. The interface energy is against the bulk semiconductor and the strained contact, whose strain energy is the learned potential's, at the chemical potentials given, which are in the middle of any range that is left free, and against the pure element for any added atoms. That with no reservoir has each cell at the potentials that favour it least, of those that the two crystals allow. A relaxation has settled once its forces are under 0.12 eV/Å and the next step promises under 0.03 eV, or once they are under 0.35 eV/Å and two steps have gained under 0.03 eV.", "check_against_measurements": {"summary": "This method failed its comparison with measurements on such contacts. Against published electron barriers of 28 contacts on ZnO and β-Ga₂O₃, it was 0.57 eV off (root mean square), and 0.28 eV too low on average. The difference between two contacts was 0.75 eV off, which is worse than the 0.25 eV of predicting none, as it makes barriers vary with the metal far more than measured ones do. Compounds and interface energies are unchecked. That comparison came before the search was made to favour stoichiometric faces, and a rerun of most of its cases was still worse than predicting none. The calculated gaps of ZnO and β-Ga₂O₃ are only 2.50 and 4.19 eV, against a measured 3.35 (as quoted in Allen's thesis, University of Canterbury, 2008) and 4.88 (as quoted by Mock et al., Physical Review B 96, 245205, 2017), so hole barriers are probably too low. So these values are this method's, and aren't known to be a real contact's.", "properties": {}}, "notes": ["on this polar face the barrier is rough, as the potential's slope in the semiconductor's middle is followed in a straight line to the face", "every interface is clean and at 0 K; the search lets the outer 3 to 4 Å of each crystal mix, which for a reactive metal can take up most or all of the contact, as that may be only 11 Å thick", "the search is short and can miss the lowest arrangement, and the barriers have no image lowering or band bending", "the k-mesh is shifted to leave out the zone's centre, so states at a band's very edge aren't sampled; a negative barrier means that the Fermi level lies in the band, and its size is rough", "VASP supplied the band edges' small steps from the k-mesh to the true extrema, and the spin–orbit shift", "in choosing the cells, any more or less O than a stoichiometric face has was priced at whichever end of the semiconductor's range of chemical potentials favours it least", "the search could add or remove outer atoms, so the element that meets the contact needn't be the one that usually ends this face"], "caution": "Some of these results are doubtful; see the notes after them.", "electron_barrier_eV": -0.31, "hole_barrier_eV": 2.81, "hse06_band_gap_eV": 2.5, "interface_energy_J_per_m2": -4.36, "interface_energy_with_no_reservoir_J_per_m2": -2.13, "values_are": "means over the cells", "cells_without_a_result": 0, "barrier_standard_error_eV": 0.27, "barrier_standard_error_is": "from the 0.27 eV by which such a contact's cells usually scatter", "chemical_potentials_against_the_elements_eV": {"Zn": -1.64, "O": -1.64, "Hf": -0.39, "Pd": -0.78}, "cells": [{"contact_face": "(101)", "contact_strains_percent": [-0.7, -0.9], "area_angstrom2": 72.7, "formula": "Hf42O74Pd16Zn64", "electron_barrier_eV": -0.31, "hole_barrier_eV": 2.81, "interface_energy_J_per_m2": -4.36, "rough_electron_barrier_at_the_opposite_face_eV": -0.15, "depth_of_the_deepest_atom_whose_bonding_differs_from_the_bulks_angstrom": 5.5, "k_mesh": [4, 2, 1], "largest_force_eV_per_angstrom": 0.093, "relaxation_settled": true, "thickest_mixed_layer_angstrom": 4.6, "contact_atoms": 58, "contact_atoms_over_3.6_angstrom_from_the_semiconductors": 27, "structure_from_the_learned_potential": {"lattice_angstrom": [[6.478, 0.0, 0.0], [0.0, 11.219, 0.0], [0.622, 2.201, 38.818]], "species": ["Hf", "Hf", "Hf", "Hf", "Pd", "Pd", "Pd", "Pd", "Hf", "Hf", "O", "Hf", "Hf", "Hf", "O", "O", "O", "O", "Hf", "Hf", "O", "Hf", "O", "O", "O", "O", "Hf", "Hf", "O", "O", "O", "O", "Zn", "Zn", "O", "O", "Zn", "Zn", "Zn", "Zn", "Zn", "Zn", "Zn", "Zn", "Zn", "Zn", "Zn", "Zn", "Zn", "Zn", "O", "O", "O", "O", "O", "O", "O", "O", "Zn", "Zn", "Zn", "Zn", "Zn", "Zn", "Zn", "Zn", "O", "O", "O", "O", "O", "O", "O", "O", "Zn", "Zn", "Zn", "Zn", "Zn", "Zn", "Zn", "Zn", "O", "O", "O", "O", "O", "O", "O", "O", "Zn", "Zn", "Zn", "Zn", "Zn", "Zn", "Zn", "Zn", "O", "O", "O", "O", "O", "O", "O", "O", "Zn", "Zn", "Zn", "Zn", "Zn", "Zn", "Zn", "Zn", "O", "O", "O", "O", "O", "O", "O", "O", "Zn", "Zn", "Zn", "Zn", "Zn", "Zn", "Zn", "Zn", "O", "O", "O", "O", "O", "O", "O", "O", "Zn", "Zn", "Zn", "Zn", "Zn", "Zn", "Zn", "O", "Hf", "O", "Zn", "O", "Hf", "Hf", "Hf", "O", "O", "O", "Hf", "Hf", "Hf", "O", "Hf", "O", "O", "Pd", "Pd", "Pd", "Pd", "O", "Hf", "Hf", "Hf", "Hf", "Hf", "Hf", "Hf", "Hf", "Pd", "Pd", "Pd", "Pd", "Hf", "Hf", "Hf", "Hf", "Hf", "Hf", "Hf", "Hf", "Pd", "Pd", "Pd", "Pd", "Hf", "Hf", "Hf", "Hf"], "cartesian_positions_angstrom": [[5.08, 9.526, -15.84], [3.398, 4.086, -15.733], [1.808, 9.649, -15.766], [0.268, 3.943, -15.564], [1.807, 6.293, -15.1], [-0.047, 0.378, -14.8], [5.079, 6.158, -15.033], [3.718, -0.154, -14.079], [3.476, 8.035, -13.841], [1.837, 1.752, -13.566], [0.471, 3.477, -13.396], [4.85, 2.973, -13.27], [0.244, 8.043, -13.342], [2.033, 4.768, -12.784], [4.846, 7.742, -12.33], [0.533, 6.124, -12.134], [2.892, 2.97, -12.053], [2.142, 8.113, -12.258], [5.617, 0.026, -12.072], [2.218, 10.103, -11.578], [0.176, 9.532, -11.788], [5.001, 6.054, -11.401], [1.232, 0.631, -11.912], [5.309, 1.962, -11.558], [2.999, 5.765, -11.148], [3.887, -0.078, -10.761], [3.528, 1.895, -10.341], [1.541, 7.087, -10.418], [6.074, 6.775, -9.88], [2.187, 8.9, -9.847], [1.817, 1.778, -9.358], [4.525, 2.436, -8.709], [6.638, 9.191, -7.557], [8.013, 3.307, -8.117], [6.438, -0.06, -7.497], [4.873, 8.262, -7.522], [2.86, 8.29, -7.926], [5.717, 6.404, -7.935], [1.865, 0.515, -7.846], [4.165, 4.332, -8.05], [4.601, 0.689, -7.692], [1.985, 5.787, -7.89], [0.052, 5.633, -5.712], [1.654, 8.39, -5.663], [0.021, -0.003, -5.436], [1.61, 2.826, -5.688], [3.272, 5.605, -5.666], [4.802, 8.357, -5.494], [3.181, -0.015, -5.7], [4.871, 2.85, -5.186], [4.871, 6.492, -4.906], [6.47, 9.319, -4.939], [4.833, 0.939, -4.968], [6.505, 3.779, -4.931], [1.656, 6.548, -4.916], [3.226, 9.391, -4.921], [1.624, 0.976, -4.921], [3.218, 3.74, -4.916], [4.858, 6.545, -2.929], [6.478, 9.35, -2.929], [4.858, 0.935, -2.929], [6.478, 3.74, -2.929], [1.619, 6.545, -2.929], [3.239, 9.35, -2.929], [1.619, 0.935, -2.929], [3.239, 3.74, -2.929], [0.0, 5.61, -2.296], [1.619, 8.415, -2.296], [0.0, 0.0, -2.296], [1.619, 2.805, -2.296], [3.239, 5.61, -2.296], [4.858, 8.415, -2.296], [3.239, 0.0, -2.296], [4.858, 2.805, -2.296], [0.0, 5.61, -0.316], [1.619, 8.415, -0.316], [0.0, 0.0, -0.316], [1.619, 2.805, -0.316], [3.239, 5.61, -0.316], [4.858, 8.415, -0.316], [3.239, 0.0, -0.316], [4.858, 2.805, -0.316], [4.858, 6.545, 0.316], [6.478, 9.35, 0.316], [4.858, 0.935, 0.316], [6.478, 3.74, 0.316], [1.619, 6.545, 0.316], [3.239, 9.35, 0.316], [1.619, 0.935, 0.316], [3.239, 3.74, 0.316], [4.858, 6.545, 2.296], [6.478, 9.35, 2.296], [4.858, 0.935, 2.296], [6.478, 3.74, 2.296], [1.619, 6.545, 2.296], [3.239, 9.35, 2.296], [1.619, 0.935, 2.296], [3.239, 3.74, 2.296], [0.0, 5.61, 2.929], [1.619, 8.415, 2.929], [0.0, 0.0, 2.929], [1.619, 2.805, 2.929], [3.239, 5.61, 2.929], [4.858, 8.415, 2.929], [3.239, 0.0, 2.929], [4.858, 2.805, 2.929], [-0.012, 5.645, 4.907], [1.636, 8.407, 4.896], [0.009, -0.028, 4.877], [1.621, 2.798, 4.875], [3.232, 5.618, 4.91], [4.867, 8.374, 4.895], [3.249, -0.021, 4.888], [4.816, 2.821, 4.887], [4.838, 6.532, 5.657], [6.48, 9.323, 5.545], [4.874, 0.937, 5.472], [6.468, 3.749, 5.459], [1.621, 6.551, 5.608], [3.262, 9.329, 5.547], [1.624, 0.926, 5.498], [3.206, 3.756, 5.59], [0.012, 3.695, 7.38], [4.936, 0.927, 7.411], [1.616, 0.906, 7.446], [3.332, 9.337, 7.496], [0.027, 9.323, 7.496], [1.587, 6.614, 7.566], [3.128, 3.683, 7.55], [4.863, 6.528, 7.642], [3.298, 0.035, 8.002], [4.825, 2.824, 8.011], [0.032, 5.549, 8.13], [0.018, 11.186, 8.124], [1.672, 8.476, 8.202], [1.534, 2.725, 8.194], [4.906, 8.405, 8.283], [3.149, 5.566, 8.399], [3.206, 0.348, 9.918], [5.0, 2.476, 9.917], [6.376, 4.789, 9.943], [1.964, 9.272, 10.018], [0.169, 0.065, 10.12], [5.317, 8.679, 10.216], [1.039, 2.644, 10.221], [4.978, 6.06, 10.459], [3.008, 5.599, 10.438], [2.612, 7.521, 10.813], [3.039, 2.62, 11.486], [1.021, 5.815, 11.926], [5.274, 1.166, 12.275], [2.101, 0.044, 12.365], [5.506, 6.491, 12.408], [1.517, 9.376, 12.423], [3.546, 5.724, 12.5], [4.144, 10.692, 12.638], [2.248, 7.485, 12.858], [0.896, 3.977, 12.945], [5.868, 9.448, 13.004], [4.274, 7.973, 13.392], [4.089, 3.995, 13.536], [5.782, 2.758, 13.448], [0.305, 7.66, 13.628], [0.637, 0.108, 14.689], [4.135, 0.056, 14.804], [2.221, 5.277, 15.073], [5.76, 5.344, 15.125], [2.359, 8.563, 14.995], [4.071, 7.571, 15.551], [5.687, 2.171, 15.548], [2.446, 2.11, 15.474], [0.706, 7.569, 15.735], [4.031, 4.297, 16.884], [5.639, 9.986, 16.708], [0.813, 4.285, 17.021], [2.393, 10.012, 16.573], [3.985, 0.953, 17.521], [5.621, 6.483, 17.866], [0.849, 0.967, 17.531], [2.435, 6.463, 17.857], [4.012, 8.546, 18.817], [5.636, 2.798, 18.977], [0.808, 8.556, 18.833], [2.426, 2.796, 18.985], [4.028, 5.228, 19.957], [5.672, 10.983, 19.722], [0.786, 5.191, 20.016], [2.416, 11.006, 19.732], [4.08, 1.74, 21.079], [5.699, 7.266, 20.959], [0.731, 1.807, 21.087], [2.371, 7.304, 20.948], [4.065, 9.517, 21.813], [5.57, 3.878, 22.277], [0.801, 9.494, 21.853], [2.441, 3.798, 22.116]]}, "structure_relaxed_in_r2scan": {"lattice_angstrom": [[6.478, 0.0, 0.0], [0.0, 11.219, 0.0], [0.62, 2.169, 38.839]], "species": ["Hf", "Hf", "Hf", "Hf", "Pd", "Pd", "Pd", "Pd", "Hf", "Hf", "O", "Hf", "Hf", "Hf", "O", "O", "O", "O", "Hf", "Hf", "O", "Hf", "O", "O", "O", "O", "Hf", "Hf", "O", "O", "O", "O", "Zn", "Zn", "O", "O", "Zn", "Zn", "Zn", "Zn", "Zn", "Zn", "Zn", "Zn", "Zn", "Zn", "Zn", "Zn", "Zn", "Zn", "O", "O", "O", "O", "O", "O", "O", "O", "Zn", "Zn", "Zn", "Zn", "Zn", "Zn", "Zn", "Zn", "O", "O", "O", "O", "O", "O", "O", "O", "Zn", "Zn", "Zn", "Zn", "Zn", "Zn", "Zn", "Zn", "O", "O", "O", "O", "O", "O", "O", "O", "Zn", "Zn", "Zn", "Zn", "Zn", "Zn", "Zn", "Zn", "O", "O", "O", "O", "O", "O", "O", "O", "Zn", "Zn", "Zn", "Zn", "Zn", "Zn", "Zn", "Zn", "O", "O", "O", "O", "O", "O", "O", "O", "Zn", "Zn", "Zn", "Zn", "Zn", "Zn", "Zn", "Zn", "O", "O", "O", "O", "O", "O", "O", "O", "Zn", "Zn", "Zn", "Zn", "Zn", "Zn", "Zn", "O", "Hf", "O", "Zn", "O", "Hf", "Hf", "Hf", "O", "O", "O", "Hf", "Hf", "Hf", "O", "Hf", "O", "O", "Pd", "Pd", "Pd", "Pd", "O", "Hf", "Hf", "Hf", "Hf", "Hf", "Hf", "Hf", "Hf", "Pd", "Pd", "Pd", "Pd", "Hf", "Hf", "Hf", "Hf", "Hf", "Hf", "Hf", "Hf", "Pd", "Pd", "Pd", "Pd", "Hf", "Hf", "Hf", "Hf"], "cartesian_positions_angstrom": [[5.079, 9.531, -15.932], [3.386, 4.093, -15.691], [1.811, 9.667, -15.876], [0.272, 3.966, -15.535], [1.836, 6.321, -15.071], [-0.053, 0.376, -14.831], [5.06, 6.213, -15.054], [3.651, -0.187, -14.137], [3.475, 8.165, -13.834], [1.862, 1.801, -13.566], [0.492, 3.553, -13.401], [4.856, 3.073, -13.201], [0.237, 8.051, -13.352], [2.073, 4.778, -12.718], [4.856, 7.663, -12.426], [0.537, 6.178, -12.138], [2.851, 2.965, -11.995], [2.156, 8.211, -12.269], [5.559, 0.005, -12.16], [2.183, 10.174, -11.52], [0.131, 9.52, -11.848], [5.017, 6.033, -11.364], [1.17, 0.623, -11.997], [5.319, 1.948, -11.6], [3.012, 5.892, -11.19], [3.9, -0.072, -10.803], [3.636, 1.938, -10.297], [1.516, 7.143, -10.436], [6.079, 6.734, -9.815], [2.074, 8.963, -9.816], [1.92, 1.549, -9.396], [4.64, 2.287, -8.622], [6.658, 9.129, -7.543], [8.102, 3.201, -8.284], [6.458, -0.125, -7.458], [4.837, 8.253, -7.532], [2.813, 8.133, -7.932], [5.699, 6.398, -7.857], [1.884, 0.519, -7.754], [4.145, 4.197, -8.154], [4.622, 0.56, -7.655], [2.092, 5.649, -8.056], [0.064, 5.632, -5.71], [1.626, 8.393, -5.643], [0.026, -0.013, -5.425], [1.609, 2.816, -5.782], [3.254, 5.602, -5.67], [4.784, 8.344, -5.513], [3.192, -0.008, -5.657], [4.872, 2.871, -5.22], [4.851, 6.482, -4.89], [6.434, 9.315, -4.901], [4.846, 0.956, -4.941], [6.521, 3.766, -4.931], [1.658, 6.554, -4.898], [3.214, 9.384, -4.905], [1.622, 0.97, -4.896], [3.204, 3.725, -4.919], [4.858, 6.545, -2.929], [6.478, 9.35, -2.929], [4.858, 0.935, -2.929], [6.478, 3.74, -2.929], [1.619, 6.545, -2.929], [3.239, 9.35, -2.929], [1.619, 0.935, -2.929], [3.239, 3.74, -2.929], [0.0, 5.61, -2.296], [1.619, 8.415, -2.296], [0.0, 0.0, -2.296], [1.619, 2.805, -2.296], [3.239, 5.61, -2.296], [4.858, 8.415, -2.296], [3.239, 0.0, -2.296], [4.858, 2.805, -2.296], [0.0, 5.61, -0.316], [1.619, 8.415, -0.316], [0.0, 0.0, -0.316], [1.619, 2.805, -0.316], [3.239, 5.61, -0.316], [4.858, 8.415, -0.316], [3.239, 0.0, -0.316], [4.858, 2.805, -0.316], [4.858, 6.545, 0.316], [6.478, 9.35, 0.316], [4.858, 0.935, 0.316], [6.478, 3.74, 0.316], [1.619, 6.545, 0.316], [3.239, 9.35, 0.316], [1.619, 0.935, 0.316], [3.239, 3.74, 0.316], [4.858, 6.545, 2.296], [6.478, 9.35, 2.296], [4.858, 0.935, 2.296], [6.478, 3.74, 2.296], [1.619, 6.545, 2.296], [3.239, 9.35, 2.296], [1.619, 0.935, 2.296], [3.239, 3.74, 2.296], [0.0, 5.61, 2.929], [1.619, 8.415, 2.929], [0.0, 0.0, 2.929], [1.619, 2.805, 2.929], [3.239, 5.61, 2.929], [4.858, 8.415, 2.929], [3.239, 0.0, 2.929], [4.858, 2.805, 2.929], [-0.017, 5.644, 4.929], [1.642, 8.407, 4.908], [0.016, -0.024, 4.885], [1.62, 2.799, 4.888], [3.229, 5.617, 4.923], [4.867, 8.369, 4.908], [3.257, -0.021, 4.9], [4.81, 2.832, 4.898], [4.829, 6.531, 5.652], [6.481, 9.323, 5.526], [4.881, 0.945, 5.453], [6.466, 3.744, 5.457], [1.619, 6.552, 5.598], [3.267, 9.329, 5.544], [1.63, 0.924, 5.482], [3.2, 3.758, 5.596], [0.011, 3.692, 7.396], [4.948, 0.945, 7.402], [1.639, 0.895, 7.451], [3.333, 9.338, 7.516], [0.032, 9.322, 7.489], [1.58, 6.61, 7.581], [3.11, 3.696, 7.585], [4.834, 6.514, 7.675], [3.318, 0.037, 7.974], [4.812, 2.83, 8.018], [0.013, 5.548, 8.085], [0.028, 11.193, 8.081], [1.674, 8.48, 8.182], [1.525, 2.706, 8.17], [4.916, 8.405, 8.278], [3.14, 5.574, 8.396], [3.39, 0.313, 9.92], [4.956, 2.485, 9.934], [6.434, 4.782, 9.936], [1.963, 9.305, 10.038], [-0.016, -0.023, 10.096], [5.396, 8.638, 10.187], [0.995, 2.573, 10.246], [4.996, 6.057, 10.413], [2.973, 5.61, 10.471], [2.63, 7.559, 10.799], [3.007, 2.631, 11.505], [1.078, 5.848, 11.961], [5.271, 1.164, 12.214], [2.116, 0.081, 12.312], [5.543, 6.51, 12.347], [1.542, 9.407, 12.461], [3.606, 5.752, 12.464], [4.155, 10.654, 12.602], [2.284, 7.51, 12.853], [0.873, 3.971, 12.948], [5.892, 9.477, 12.977], [4.297, 7.957, 13.408], [4.081, 4.005, 13.468], [5.747, 2.76, 13.46], [0.334, 7.675, 13.608], [0.643, 0.124, 14.672], [4.116, 0.082, 14.771], [2.2, 5.309, 15.03], [5.753, 5.382, 15.11], [2.374, 8.621, 15.021], [4.073, 7.595, 15.541], [5.691, 2.178, 15.531], [2.431, 2.167, 15.534], [0.711, 7.596, 15.682], [4.031, 4.335, 16.88], [5.644, 9.984, 16.694], [0.79, 4.302, 17.001], [2.389, 10.053, 16.571], [4.026, 0.946, 17.503], [5.629, 6.502, 17.855], [0.799, 0.96, 17.542], [2.408, 6.382, 17.951], [4.004, 8.559, 18.776], [5.635, 2.835, 19.005], [0.816, 8.567, 18.809], [2.433, 2.86, 18.981], [4.045, 5.219, 20.01], [5.673, 10.941, 19.721], [0.775, 5.193, 20.064], [2.422, 10.982, 19.724], [4.076, 1.762, 21.094], [5.685, 7.275, 20.982], [0.756, 1.776, 21.024], [2.406, 7.304, 20.949], [4.056, 9.485, 21.814], [5.585, 3.865, 22.318], [0.828, 9.472, 21.863], [2.41, 3.802, 22.125]]}}], "notes_on_the_results": {"notes": ["in cell 1 one or more of the contact's atoms have at least four O neighbours, as in their oxide, which the mixed layer's thickness can miss; the barrier is that of this reacted interface", "in cell 1 the two interfaces together hold much more O than the semiconductor's formula gives, as the search could add and remove atoms; a real contact with less O to draw on could have another barrier", "at electron barriers under 0.37 eV the Fermi level is inside r²SCAN's own conduction band, whose electrons may hold the barrier up", "in its cell the two crystals have mixed, so the interface isn't abrupt: the barrier there is that of the mixed layer found, and not of the contact's own crystal and face, and the interface energy includes the heat of that reaction, as far as this thin cell and short search let it go", "the search could add or remove atoms at the chemical potentials given, as if from a reservoir, and the interface energy includes what that gained; had the two crystals been their only source, with pure elements left over, the same cells would give −2.13 J/m², or less if those elements reacted in turn"]}, "run_times": ["structure search with the learned potential PET-MAD (196 atoms): 787 s on 16 vCPUs (AMD EPYC).", "r²SCAN relaxation in our DFT code (196 atoms): 1,098 s on 16 vCPUs (Intel Xeon).", "r²SCAN single point in our DFT code (196 atoms): 1,723 s on 16 vCPUs (Intel Xeon)."]}